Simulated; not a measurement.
{"formula": "Ag3MoCl7", "space_group": "Cm", "property": "band gap", "method": {"name": "HSE06, without phonons or spin–orbit coupling", "program": "dft", "known_error": "In our one test on a magnet of a 4d or 5d metal HSE06's gap was about 2 eV wider than the measured one, and in 44 magnetic insulators of 3d metals it missed by 0.7 eV on average."}, "notes": ["The least direct gap is taken within one spin.", "HSE06's band edges were sought on its k-mesh, at points where the ground state's bands lie at or near their edges, and where its own levels pointed to a narrower gap. So a place that symmetry doesn't fix is usually taken from those bands, and is only rough.", "An atomic sphere holds only a third to three quarters of a 4d or 5d ion's spin.", "Coordinates of k are in the reciprocal axes of the conventional cell.", "The remaining notes are on the crystal's structure and ground state.", "r²SCAN+U+rVV10 can choose the wrong magnetic order, or give one to a crystal that really has none."], "caution": "The crystal's structure or ground state is in some doubt; see the notes after the results.", "values": {"band_gap_eV": 1.13, "gap_type": "indirect", "valence_top_at": "near k = (0.67, 0, −0.56)", "conduction_bottom_at": "zone-boundary point k = (1, 0, 0)", "least_direct_gap_eV": 1.19, "least_direct_gap_at": "near k = (0.67, 0, −0.67)", "sizes_of_the_largest_moments_within_atomic_spheres_μB": {"Mo": 1.39}}, "structure": {"cell": {"a": 12.163, "b": 7.193, "c": 7.602, "beta": 123.52}, "sites": [["Ag", "2a", 0, 0, 0], ["Ag", "4b", 0.042, 0.2685, 0.4595], ["Mo", "2a", 0.645, 0, -0.0173], ["Cl", "2a", 0.1449, 0, 0.391], ["Cl", "2a", 0.5345, 0, 0.1693], ["Cl", "2a", 0.7361, 0, 0.7607], ["Cl", "4b", -0.0169, 0.2684, 0.7439], ["Cl", "4b", 0.2866, 0.2565, 0.1839]], "relaxed_in": "r²SCAN+U+rVV10 (U = 2.7 eV on Mo)", "starting_structure": "a calculated one from the Alexandria database"}, "ground_state": {"method": "r²SCAN+U+rVV10", "program": "dft", "energy_above_hull_meV_per_atom": 84, "band_gap_eV": 0.22, "magnetic_order": "ferromagnetic"}, "notes_on_the_results": {"notes": ["Both edges belong to the majority spin.", "The remaining notes are on the crystal's structure and ground state.", "The crystal's relaxation moved far from the starting structure.", "The gap in r²SCAN+U+rVV10 may be too narrow, but a U on Mo or W can also open a gap in a crystal that is really a metal."]}, "run_times": {"this_property": ["HSE06 single point with band energies, 2 runs (11 atoms, 3×3×3 k-mesh, spin-polarised): 36 s (bands at 10 k-points) and 2.0 min (bands at 7 k-points) on 16 vCPUs."]}}